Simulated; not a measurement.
{"formula": "Zr5BN4", "space_group": "I4/m", "property": "plasma frequency and Fermi velocity", "method": {"name": "r²SCAN", "program": "The DFT code and BoltzTraP2 26.3.1", "known_error": "In our tests on 28 metals, its plasma frequencies missed the measured ones by 13% in the median and were mostly too high, most of all in the magnets Fe and FeSn, at 1.7 and 2.6 times the measured."}, "notes": ["BoltzTraP2 interpolated the bands from 644 irreducible k-points. The sums over the Fermi surface are at 300 K, without spin–orbit coupling. The plasma frequency is Drude's, unscreened. All electrons are taken to have one mean free path λ, which isn't calculated. Correlations that make electrons heavier are left out."], "structure": {"cell": {"a": 7.36, "c": 4.629}, "sites": [["Zr", "2a", 0, 0, 0], ["Zr", "8h", 0.1989, 0.4009, 0], ["B", "2b", 0, 0, 0.5], ["N", "8h", 0.1024, 0.6983, 0]], "relaxed_in": "r²SCAN", "starting_structure": "a calculated one from the Alexandria database"}, "values": {"plasma_frequency_eV": 5.61, "rms_fermi_velocity_1e5_m_per_s": 7.76, "resistivity_times_mean_free_path_1e-16_ohm_m2": 12.7, "lowest_plasma_frequency_eV": 5.16, "highest_plasma_frequency_eV": 6.42, "resistivity_times_mean_free_path_along_best_axis_1e-16_ohm_m2": 9.83, "resistivity_times_mean_free_path_along_worst_axis_1e-16_ohm_m2": 14.9}, "ground_state": {"method": "r²SCAN", "program": "dft", "energy_above_hull_meV_per_atom": 20, "magnetic_order": "none"}, "notes_on_the_results": {"notes": ["The plasma frequency is 5.16 eV in the ab plane and 6.42 along c, with a root mean square of 5.61. On their own k-mesh, these sums have 0.25 states per eV and atom at the Fermi level.", "The resistivity times λ is 14.9 × 10⁻¹⁶ Ω m² in the ab plane and 9.83 along c, with a harmonic mean of 12.7."]}, "run_times": {"this_property": ["r²SCAN single point with band energies (10 atoms, 360 k-points, bands at 94 k-points): 12 s on 4 vCPUs (AMD EPYC).", "r²SCAN single point with band energies, 4 runs (10 atoms, 360 k-points): from 8 s (bands at 320 k-points) to 14 s (bands at 644 k-points) on 16 vCPUs (AMD EPYC), summing to 41 s.", "BoltzTraP2, band interpolation and Boltzmann transport, 3 runs (10 atoms, 6 bands): from 10 s (94 irreducible k-points) to 15 s (282 irreducible k-points) on 4 vCPUs (Intel Xeon), summing to 37 s.", "Together these used 14 vCPU-minutes."]}}